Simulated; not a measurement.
{"formula": "SrSbS3", "space_group": "Pnma", "property": "orbital make-up of the electronic states", "method": {"name": "r²SCAN, with Löwdin's projections of the states", "program": "our DFT code", "known_error": "In our tests on 61 crystals, our DFT code and VASP agreed within 0.05 eV on a centre and 1 point on a share nine times in ten, but another choice of orbitals often changes a share by 10 to 60% of itself, and typically moves a centre by 0.1 eV, or by 0.3 for an early metal's d and 0.7 for a metal's p."}, "notes": ["Our DFT code projects the states on free atoms' orbitals, made orthogonal by Löwdin's method, and our own script averages over energy, so counts and shares are approximate.", "A shell's centre is the mean energy of the middle 80% of its filled states, over all its element's atoms, and its marks are the means around their 10% and 90% points. Its count includes its share of the bonds, so a formally empty shell has one too.", "Energies are from the Fermi level, and states are counted down to −17 eV. A shell may have gaps between its marks, so its centre is a mean and needn't be a level. Weight in a distant band can pull a mark far out, and the centre too.", "Densities of states are of both spins, and are converged to about 5%, except beside narrow peaks and in dips. Those at the Fermi level are averaged over about 0.1 eV, so beside a steep edge they take in its tail.", "The rest of the states lies in shells that aren't named, such as most elements' outer s, or in no orbital, as between the atoms. Most metals' empty p shells aren't projected on, so their neighbours' counts and shares take in part of that weight.", "The empty d shell of Sr is projected on for the shares, and not for the counts.", "The d shell of Sr is wide enough to take in part of the neighbours' states, so its weight at the Fermi level can be too high.", "These states are calculated without spin–orbit coupling, which would split Sb 5p."], "structure": {"cell": {"a": 8.065, "b": 4.016, "c": 14.415}, "sites": [["Sr", "4c", 0.0898, 0.25, 0.1755], ["Sb", "4c", 0.3315, 0.25, 0.936], ["S", "4c", 0.1916, 0.25, 0.7833], ["S", "4c", 0.3547, 0.25, 0.5003], ["S", "4c", 0.4695, 0.25, 0.1147]], "relaxed_in": "r²SCAN", "starting_structure": "a calculated one from the Alexandria database"}, "values": {"filled_shells": {"Sb 5s": {"electrons_per_atom": 1.7, "centre_eV": -9.32, "lower_mark_eV": -14.4, "upper_mark_eV": -1.6}, "Sb 5p": {"electrons_per_atom": 2.4, "centre_eV": null, "lower_mark_eV": null, "upper_mark_eV": -2.8}, "S 3p": {"electrons_per_atom": 4.8, "centre_eV": -2.99, "lower_mark_eV": -5.7, "upper_mark_eV": -1.4}}, "states_at_the_fermi_level_per_eV_per_atom": 0.25, "mean_states_per_eV_per_atom_in_ranges_from_the_fermi_level": {"−1.5 to 0 eV": 0.24, "−0.3 to 0 eV": 0.17, "0 to 0.3 eV": 0.39, "0 to 1.5 eV": 0.13}, "shares_at_the_fermi_level_percent": {"S 3p": 67, "Sb 5s": 21, "Sb 5p": 4, "Sr 4d": 3, "the rest": 5}, "states_at_the_fermi_level_per_eV_per_atom_of_its_element": {"Sr 4d": 0.037, "Sb 5s": 0.26, "Sb 5p": 0.05, "S 3p": 0.28}}, "ground_state": {"method": "r²SCAN", "program": "our DFT code", "energy_above_hull_meV_per_atom": 68, "magnetic_order": "none"}, "notes_on_the_results": {"notes": ["Part of Sb 5p lies far down, among the s bands, which pull its lower mark down to −13.3 eV, and can pull its centre too, which comes out at −5.94 eV, so neither is given as a value.", "Within 1.5 eV of the Fermi level the density of states, per eV and atom and averaged over about 0.1 eV, is highest (0.73) at the lower end of that range. Unaveraged, it is under 0.002, as in a gap or a very light band, from about +0.71 to +1.41 eV."]}, "run_times": {"this_property": ["Our DFT code, r²SCAN single point with density of states, 2 runs (20 atoms, 135 k-points, 640-point k-mesh for the density of states): 32 to 33 s each on 16 vCPUs (AMD EPYC).", "Of these, the runs added for the analysis of the shells (methods run: r²SCAN) used 8.5 vCPU-minutes.", "Of these, the runs added for the analysis of the Fermi level (methods run: r²SCAN) used 8.8 vCPU-minutes.", "A calculation may also rest on runs that weren't added for it."]}}